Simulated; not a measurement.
{"series": "Ru in the voids of amorphous Ti–Si–N with 43 to 50% N", "what_changes": "the share of Si", "about": "These values are gathered from the members' own records, and the series may have further members that aren't given here. A pair of members is compared in the methods that have both. The methods disagree on it if two put it in opposite orders, each by more than any stated margin, and it's otherwise too close to tell if one is within that margin. Signs are counted likewise. A percentage is null where the mean size is within the margin. Agreement between methods doesn't show that they're right.", "quantities": [{"quantity": "the mean solution energy of an extra atom that was put into a void, against its element, in eV", "methods_and_checks": ["Plane-wave PAW DFT, on paths that a learned potential proposed, in cells of 100 to 120 atoms that learned potentials quenched. The other methods are single points on them, and PBEsol's and RPBE's are scaled to their own volumes. This missed its check. It rests on three loose measurements of Cu's activation energy, with a mark of 25% on average. The last probably includes the energy of solution, and our mean top over the element is 58% under it. We found no value that we could use for amorphous Ta–N, Ta–Si–N, Ti–Si–N, W–N or a carbide. In 32 scored cases in metallic glasses the same barrier was on average 53% off, and too low in all. So these single hops' barriers and rates shouldn't be taken for those of long-range diffusion. No solution energy was checked. Sites differ, so in nitrides and carbides a case's mean solution energy has a standard error of about 0.24 eV (34% of its typical size), and its mean barrier one of 0.23 eV (18%). In other hosts those are 0.16 eV (26%) and 0.18 eV (16%)."], "members": [{"member": "amorphous TiN", "note": "Its record has doubts on 1 of 4 places.", "r²SCAN": 0.99, "PBEsol": 0.75, "RPBE": 1.08}, {"member": "amorphous Ti₄₂Si₈N₅₀", "note": "Its record has doubts on 1 of 6 places.", "r²SCAN": 0.75, "PBEsol": 0.52, "RPBE": 0.94}, {"member": "amorphous Ti₃₅Si₂₂N₄₃"}]}, {"quantity": "the mean barrier of the lowest single hop that was found from where it came to rest, in eV", "methods_and_checks": ["Plane-wave PAW DFT, on paths that a learned potential proposed, in cells of 100 to 120 atoms that learned potentials quenched. The other methods are single points on them, and PBEsol's and RPBE's are scaled to their own volumes. This missed its check. It rests on three loose measurements of Cu's activation energy, with a mark of 25% on average. The last probably includes the energy of solution, and our mean top over the element is 58% under it. We found no value that we could use for amorphous Ta–N, Ta–Si–N, Ti–Si–N, W–N or a carbide. In 32 scored cases in metallic glasses the same barrier was on average 53% off, and too low in all. So these single hops' barriers and rates shouldn't be taken for those of long-range diffusion. No solution energy was checked. Sites differ, so in nitrides and carbides a case's mean solution energy has a standard error of about 0.24 eV (34% of its typical size), and its mean barrier one of 0.23 eV (18%). In other hosts those are 0.16 eV (26%) and 0.18 eV (16%)."], "members": [{"member": "amorphous TiN", "note": "Its record has doubts on 1 of 4 places.", "r²SCAN": 1.77, "PBEsol": 1.82, "RPBE": 1.62}, {"member": "amorphous Ti₄₂Si₈N₅₀", "note": "Its record has doubts on 1 of 6 places.", "r²SCAN": 0.94, "PBEsol": 0.98, "RPBE": 0.9}, {"member": "amorphous Ti₃₅Si₂₂N₄₃"}]}, {"quantity": "the mean energy at that hop's top, against the guest's element, in eV", "methods_and_checks": ["Plane-wave PAW DFT, on paths that a learned potential proposed, in cells of 100 to 120 atoms that learned potentials quenched. The other methods are single points on them, and PBEsol's and RPBE's are scaled to their own volumes. This missed its check. It rests on three loose measurements of Cu's activation energy, with a mark of 25% on average. The last probably includes the energy of solution, and our mean top over the element is 58% under it. We found no value that we could use for amorphous Ta–N, Ta–Si–N, Ti–Si–N, W–N or a carbide. In 32 scored cases in metallic glasses the same barrier was on average 53% off, and too low in all. So these single hops' barriers and rates shouldn't be taken for those of long-range diffusion. No solution energy was checked. Sites differ, so in nitrides and carbides a case's mean solution energy has a standard error of about 0.24 eV (34% of its typical size), and its mean barrier one of 0.23 eV (18%). In other hosts those are 0.16 eV (26%) and 0.18 eV (16%)."], "members": [{"member": "amorphous TiN", "note": "Its record has doubts on 1 of 4 places.", "r²SCAN": 2.75, "PBEsol": 2.57, "RPBE": 2.7}, {"member": "amorphous Ti₄₂Si₈N₅₀", "note": "Its record has doubts on 1 of 6 places.", "r²SCAN": 1.69, "PBEsol": 1.5, "RPBE": 1.85}, {"member": "amorphous Ti₃₅Si₂₂N₄₃"}]}]}